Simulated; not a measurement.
{"formula": "Cs2NiSF6", "space_group": "I4/mmm", "property": "effective masses", "method": {"name": "r²SCAN+U without spin–orbit coupling or phonons, as the bare bands' conductivity masses, averaged over each edge's carriers at 300 K", "program": "The DFT code and BoltzTraP2 26.3.1"}, "notes": ["A carrier's mass is the harmonic mean over directions.", "The distance to the next band is the least at one k-point, among the states within 0.1 eV of the edge.", "The masses are averaged over magnetic domains.", "The moments are held in their order, which a real crystal may have lost at 300 K. Another order, even of nearly the same energy, can halve or double a heavy mass.", "These masses can depend strongly on the U, and with the same U two codes differed by a quarter in one of our tests. Real carriers in such a crystal may hop as small polarons, which are left out.", "The remaining notes are on the crystal's structure and ground state.", "In our tests on five chlorides and bromides, the gap in r²SCAN with a U was up to 1.5 eV too narrow. We have tested no fluoride, whose gap may be several eV too narrow.", "r²SCAN+U can choose the wrong magnetic order, or give one to a crystal that really has none."], "caution": "Some of these results are doubtful; see the notes after them.", "structure": {"cell": {"a": 5.684, "c": 10.892}, "sites": [["Cs", "4d", 0, 0.5, 0.25], ["Ni", "2a", 0, 0, 0], ["S", "2b", 0, 0, 0.5], ["F", "4e", 0, 0, 0.1745], ["F", "8h", 0.2612, 0.2612, 0]], "relaxed_in": "r²SCAN+U (U = 2.4 eV on Ni)", "starting_structure": "a calculated one from the Alexandria database"}, "values": {"electron_mass_mₑ": 3.8, "electron_masses_by_direction_mₑ": {"in the ab plane": 2.6, "along c": 42}, "electron_density_of_states_mass_mₑ": 6.6, "effective_density_of_conduction_states_at_300_K_per_cm3": 4.3e+20, "distance_to_the_next_conduction_band_of_its_spin_eV": 0.11, "hole_mass_mₑ": 31, "hole_masses_by_direction_mₑ": {"in the ab plane": 29, "along c": 35}, "hole_density_of_states_mass_mₑ": 29, "effective_density_of_valence_states_at_300_K_per_cm3": 4e+21, "distance_to_the_next_valence_band_of_its_spin_eV": 0.0}, "ground_state": {"method": "r²SCAN+U", "program": "dft", "energy_above_hull_meV_per_atom": 178, "magnetic_order": "antiferromagnetic"}, "notes_on_the_results": {"notes": ["The magnetic cell is twice as large as the crystal's primitive cell. That folds the bands, so the next band can be the same one, brought from another wavevector."], "on_the_method": {"known_error": "We have no test on magnets or on bands as narrow as its electrons' and holes', whose masses depend strongly on the functional and the U, and whose real carriers often hop as small polarons."}}, "run_times": {"this_property": ["r²SCAN+U single point with band energies, 6 runs (20 atoms, 128 k-points, spin-polarised): from 23 s (bands at 2 k-points) to 2.4 min (bands at 320 k-points) on 16 vCPUs, summing to 6.8 min.", "BoltzTraP2, band interpolation and Boltzmann transport (20 atoms, 8 bands, 552 irreducible k-points): 5 s on 4 vCPUs (AMD EPYC).", "Together these used 1.8 vCPU-hours."]}}